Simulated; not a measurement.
{"formula": "Ti4GaC2", "space_group": "Cmcm", "property": "surface energy and work function", "of": {"face": "(0 1 0)", "termination": "half a plane of Ti, with Ti at 0.88 Å beneath it as cut"}, "method": {"name": "r²SCAN on a slab", "program": "dft", "known_error": "In our r²SCAN tests, work functions were 0.2 eV too low on average and up to 0.7 (37 faces of 16 crystals), and five elements' mean surface energies within 21% of measurement; compounds' are untested."}, "notes": ["The surface stress is rough: in our test on one face of a metal, it went from 0.8 to 1.9 N/m with the mesh and the thickness.", "The cut leaves half of one plane on each side, and a face that ends in a whole plane can have very different values.", "The cut breaks 34.6 Ti–Ti (2.95 to 3.29 Å), 17.3 Ti–Ga (2.58 to 2.99 Å) and 11.5 Ti–C (2.21 Å) bonds per nm², for the two new faces together.", "The slab is bare and stoichiometric. A learned potential (PET-OMat) chose its cut and starting positions, from which r²SCAN relaxed it. A reconstruction may have been missed, and no other thickness was tried."], "structure": {"cell": {"a": 3.151, "b": 10.484, "c": 11.01}, "sites": [["Ti", "4a", 0, 0, 0], ["Ti", "4c", 0, 0.4163, 0.25], ["Ti", "8f", 0, 0.259, 0.6043], ["Ga", "4c", 0, 0.1106, 0.25], ["C", "8f", 0, 0.3652, 0.0593]], "relaxed_in": "r²SCAN", "starting_structure": "a calculated one from the Alexandria database", "slab": {"atoms": 56, "thickness_A": 10.5, "surface_cell": {"a": 6.3, "b": 11.01, "gamma": 90.0}}}, "values": {"surface_energy_J_per_m2": 2.71, "work_function_eV": 3.14, "tensile_surface_stress_averaged_over_directions_N_per_m": -0.1, "outer_atoms_move_out_from_slab_middle_A": {"Ti": -0.28}}, "ground_state": {"method": "r²SCAN", "program": "dft", "energy_above_hull_meV_per_atom": 36, "magnetic_order": "none"}, "notes_on_the_results": {"notes": ["Another cut of this face gives 2.98 J/m², as the mean of its two sides."]}, "run_times": {"this_property": ["The learned potential PET-OMat, first guess at the structure, which DFT may not use (14 atoms): 14 s on 4 vCPUs (AMD EPYC).", "The learned potential PET-OMat, screening and relaxations of candidate slabs, 4 runs (at most 112 atoms): from 52 s (1 face) to 3.0 min (13 faces) on 16 vCPUs, summing to 6.3 min.", "r²SCAN relaxation in a fixed cell (14 atoms, 84 k-points, cell with vacuum, 6 steps): 53 s on 4 vCPUs (AMD EPYC).", "r²SCAN relaxation in a fixed cell, 4 runs (cell with vacuum): from 75 s (28 atoms, 48 k-points, 5 steps) to 2.1 min (42 atoms, 36 k-points, 7 steps) on 16 vCPUs, summing to 6.4 min.", "r²SCAN single point, 3 runs (14 atoms): from 67 s (1,080 k-points) to 1.9 min (1,260 k-points) on 4 vCPUs (AMD EPYC), summing to 4.2 min.", "r²SCAN single point, 6 runs: from 35 s (14 atoms, 1,170 k-points) to 2.8 min (42 atoms, 90 k-points, cell with vacuum) on 16 vCPUs (Intel Xeon), summing to 8.1 min.", "Together these used 5.9 vCPU-hours.", "These runs were for 5 cuts of its faces together."]}}